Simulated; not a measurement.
{"formula": "Sr2GaSbSe5", "space_group": "Cmc2_1", "property": "band gap", "method": {"name": "HSE06, without phonons or spin–orbit coupling, but for the values that name the coupling", "program": "dft", "known_error": "In our tests on 150 semiconductors to which it gave 1 to 4 eV, HSE06 missed the measured gap by 0.3 eV on average, and was up to about 1 eV too narrow in ionic ones."}, "notes": ["HSE06's band edges were sought on its k-mesh, at points where the ground state's bands lie at or near their edges, and where its own levels pointed to a narrower gap. So a place that symmetry doesn't fix is usually taken from those bands, and is only rough.", "The change that spin–orbit coupling makes to the gap is from HSE06 made self-consistent with it.", "Coordinates of k are in the reciprocal axes of the conventional cell."], "values": {"band_gap_eV": 1.34, "gap_type": "indirect", "valence_top_at": "near k = (0.23, 1, 0)", "conduction_bottom_at": "Γ", "least_direct_gap_eV": 1.81, "least_direct_gap_at": "Γ", "band_gap_with_spin_orbit_eV": 1.31, "least_direct_gap_with_spin_orbit_eV": 1.77}, "structure": {"cell": {"a": 4.092, "b": 18.335, "c": 12.836}, "sites": [["Sr", "4a", 0, 0.1137, 0], ["Sr", "4a", 0, 0.1254, 0.3597], ["Ga", "4a", 0, 0.4445, 0.2582], ["Sb", "4a", 0, 0.2075, 0.655], ["Se", "4a", 0, 0.0323, 0.6548], ["Se", "4a", 0, 0.2863, 0.0054], ["Se", "4a", 0, 0.3176, 0.3183], ["Se", "4a", 0, 0.3506, 0.6782], ["Se", "4a", 0, 0.4943, 0.9204]], "relaxed_in": "r²SCAN+rVV10", "starting_structure": "a calculated one from the Alexandria database"}, "ground_state": {"method": "r²SCAN+rVV10", "program": "dft", "energy_above_hull_meV_per_atom": 9, "band_gap_eV": 0.96, "band_gap_with_spin_orbit_eV": 0.94, "magnetic_order": "none"}, "run_times": {"this_property": ["HSE06 single point with band energies (18 atoms, 60 k-points, bands at 3 k-points): 70 s on 32 vCPUs (AMD EPYC).", "HSE06 single point with band energies (18 atoms, 10 k-points, bands at 1 k-point): 22 s on 16 vCPUs (AMD EPYC).", "HSE06+SOC single point with band energies (18 atoms, 10 k-points, bands at 1 k-point): 85 s on 32 vCPUs (AMD EPYC).", "Together these used 89 vCPU-minutes."]}}